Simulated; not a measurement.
{"formula": "Li2BaMg2Si2", "space_group": "R-3m", "property": "optical response and colour of a metal", "method": {"name": "r²SCAN", "program": "dft", "known_error": "In our tests on 21 metals, its reflectance near 633 nm missed the measured one by 4 percentage points in the median, but by 19 to 28 in copper, TiN and AuAl₂, and in an earlier test by 38 in VN."}, "notes": ["The spectrum is that of independent particles, without local fields or spin–orbit coupling. The free electrons' damping isn't calculated, but taken as 0.1 eV. The transitions between bands are smeared by 0.1 eV, and their lifetimes, which would smooth peaks and dips, are left out.", "A reflectance is a flat surface's at normal incidence, and the colour is that of its mirror reflection in daylight. They and ε are means over polarisations. The film is free-standing and has that mean ε, and the sunlight is AM1.5G. The sphere is far smaller than the wavelength, and a value for a range is a mean over photon energy. The dip is the lowest clear local minimum from 390 to 750 nm, and its place is only rough."], "caution": "Some of these results are doubtful; see the notes after them.", "structure": {"cell": {"a": 4.567, "c": 26.178}, "sites": [["Li", "6c", 0, 0, 0.4303], ["Ba", "3a", 0, 0, 0], ["Mg", "6c", 0, 0, 0.1357], ["Si", "6c", 0, 0, 0.2413]], "relaxed_in": "r²SCAN", "starting_structure": "a measured one from the Crystallography Open Database"}, "values": {"unscreened_plasma_energy_of_free_electrons_eV": null, "polarisation_of_plasmon_and_onset": "none, as they are those of the mean ε", "lowest_plasmon_eV": null, "interband_onset_eV": 0.89, "reflectance_percent": {"450 nm": 40, "550 nm": 42, "633 nm": 44, "650 nm": 43}, "permittivity_at_633_nm": {"ε1": 14, "ε2": 15}, "dip_in_reflectance": {"wavelength_nm": 520, "reflectance_percent": 40}, "interband_ε2": {"0.5 eV": 0.46, "0.75 eV": 0.35, "1 eV": 3.2, "1.25 eV": 12, "1.5 eV": 14, "2 eV": 15, "3 eV": 17, "5 eV": 5.7}, "colour_CIELAB": {"L*": 71, "a*": 2, "b*": 1, "C*": 2}, "sunlight_absorbed_by_an_opaque_piece_percent": 57, "daylight_through_a_10_nm_film_percent": 30, "width_of_hyperbolic_range_eV": 0.0, "absorption_of_a_small_sphere_in_water_um2_per_um3": {"400 to 700 nm": 9.9, "700 to 1350 nm": 2.9}, "mean_interband_ε2_from_800_to_2500_nm": 6.1}, "ground_state": {"method": "r²SCAN", "program": "dft", "energy_above_hull_meV_per_atom": 0, "magnetic_order": "none"}, "notes_on_the_results": {"notes": ["In this method it is a semimetal, whose few free carriers depend on how the Fermi level is smeared. Their plasma energy comes out about 0.8 eV, which is too rough to count as a value, and the plasmon gets none either.", "Up to 8 eV, the mean ε₂ of the transitions between bands has local peaks of 16 at 2.1 eV and 20 at 3.2 eV. It first reaches 1 at 0.89 eV.", "At 633 nm, depending on the polarisation, it reflects 45% across c and 43% along c, a contrast of 2 points.", "Between 0.5 and 5 eV, a small sphere of it in water absorbs with its most prominent peak at 2.72 eV, where its cross-section for each volume is 14 μm² per μm³ and ε is 1.8 + 11i for the polarisation that absorbs most. By 5 eV that cross-section has risen further, to 76. The sphere's plasmon needs ε₁ near −3.5 and a small ε₂.", "From 3.31 eV to 3.67 eV, ε₁ is negative for one polarisation and positive for another. But to count as hyperbolic it has to be larger in size than ε₂ in both, and no such range is 0.05 eV wide. Within that stretch it comes nearest at 3.59 eV, where ε is −3.7 + 15i across c and 5.2 + 22i along c.", "The remaining notes are on the crystal's structure and ground state.", "The ground state's bands, in r²SCAN, touch or overlap only slightly, and that functional can close a real gap."]}, "run_times": {"this_property": ["r²SCAN single point with independent-particle optics (7 atoms, 400 k-points, 50 empty bands): 3.6 min on 4 vCPUs (AMD EPYC)."]}}